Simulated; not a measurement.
{"formula": "RbAgZrTe3", "space_group": "P2_1/m", "property": "electric field gradients and quadrupole couplings", "method": {"name": "r²SCAN+rVV10", "program": "dft", "known_error": "In our tests on 74 crystals, 83 quadrupole couplings of various elements lay typically 10% from the measured ones, and within 25% four times in five, though small ones can be far off."}, "notes": ["The gradients are for atoms at rest. Vzz is the tensor's principal value of largest size. A coupling is the size of eQVzz/h, for the isotope's tabulated quadrupole moment Q (Stone, IAEA, INDC(NDS)-0833, 2021). A site's number counts its element's sites in the structure's order.", "Spin–orbit coupling is left out, which can move the gradients at and beside Te. In our tests it moved some heavy elements' by next to nothing, and Bi's in Bi₂Se₃ by over half.", "The remaining notes are on the crystal's structure and ground state.", "The ground state's two gaps alone don't show whether spin–orbit coupling has inverted the bands.", "r²SCAN+rVV10 puts Cu's and Ag's filled d levels too high, so such a compound's gap is typically 0.6 to 1.1 eV too narrow, and can close.", "With spin–orbit coupling a gap in r²SCAN+rVV10 is usually too narrow, unless the bands are inverted, so it needn't be nearer the real one than the gap without."], "caution": "Some of these results are doubtful; see the notes after them.", "values": {"sites": {"Rb": {"Vzz_1e21_V_per_m2": -1.8, "asymmetry": 0.24, "Vzz_axis": "at 36° to its shortest bond (to Te)", "isotope": "87Rb", "quadrupole_coupling_size_MHz": 5.8, "highest_NQR_line_MHz": 2.93}, "Ag": {"Vzz_1e21_V_per_m2": 0.91, "asymmetry": 0.82}, "Zr": {"Vzz_1e21_V_per_m2": -4.5, "asymmetry": 0.16, "isotope": "91Zr", "quadrupole_coupling_size_MHz": 19.2, "highest_NQR_line_MHz": 5.72}, "Te1": {"Vzz_1e21_V_per_m2": 16.5, "asymmetry": 0.47}, "Te2": {"Vzz_1e21_V_per_m2": 17.9, "asymmetry": 0.74}, "Te3": {"Vzz_1e21_V_per_m2": -7.47, "asymmetry": 0.45}}}, "structure": {"cell": {"a": 8.987, "b": 4.237, "c": 10.872, "beta": 111.55}, "sites": [["Rb", "2e", 0.2422, 0.25, 0.2121], ["Ag", "2e", 0.4255, 0.25, 0.8992], ["Zr", "2e", 0.8025, 0.25, 0.3338], ["Te", "2e", 0.4074, 0.25, 0.6381], ["Te", "2e", 0.7638, 0.25, 0.0625], ["Te", "2e", 0.9539, 0.25, 0.6279]], "relaxed_in": "r²SCAN+rVV10", "starting_structure": "a calculated one, made by putting other elements into a structure from the Materials Project or the Crystallography Open Database and relaxing it with the learned potential PET-OMat"}, "ground_state": {"method": "r²SCAN+rVV10", "program": "dft", "energy_above_hull_meV_per_atom": 0, "magnetic_order": "none"}, "notes_on_the_results": {"notes": ["Where the asymmetry is near 1, Vzz's sign and axis say little."]}, "run_times": {"this_property": ["r²SCAN+rVV10 single point with electric field gradients (12 atoms, 120 k-points): 17 s on 16 vCPUs (Intel Xeon)."]}}